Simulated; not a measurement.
{"formula": "Li2SO4", "space_group": "P2_1/c", "property": "orbital make-up of the electronic states", "method": {"name": "r²SCAN, with Löwdin's projections of the states", "program": "our DFT code", "known_error": "In our tests on 61 crystals, our DFT code and VASP agreed within 0.05 eV on a centre and 1 point on a share nine times in ten, but another choice of orbitals often changes a share by 10 to 60% of itself, and typically moves a centre by 0.1 eV, or by 0.3 for an early metal's d and 0.7 for a metal's p."}, "notes": ["Our DFT code projects the states on free atoms' orbitals, made orthogonal by Löwdin's method, and our own script averages over energy, so counts and shares are approximate.", "A shell's centre is the mean energy of the middle 80% of its filled states, over all its element's atoms, and its marks are the means around their 10% and 90% points. Its count includes its share of the bonds, so a formally empty shell has one too.", "What a shell has below the lowest energy that is counted, as in the 2s bands of N, O and F, is left out, so its count can be short.", "Energies are from the valence-band top, and states are counted down to −12 eV. A shell may have gaps between its marks, so its centre is a mean and needn't be a level. Weight in a distant band can pull a mark far out, and the centre too.", "The shares of the highest filled and the lowest empty state are means over any states that are degenerate with them. Those within 0.3 eV can differ, since a flatter band nearby can outweigh that state.", "The remaining notes are on the crystal's structure and ground state.", "The gap in r²SCAN is typically 20 to 30% too narrow, by our tests."], "caution": "Some of these results are doubtful; see the notes after them.", "structure": {"cell": {"a": 8.441, "b": 4.949, "c": 8.208, "beta": 107.82}, "sites": [["Li", "4e", 0.1199, 0.0708, 0.2998], ["Li", "4e", 0.3713, 0.0762, 0.0621], ["S", "4e", 0.248, 0.5649, 0.1866], ["O", "4e", 0.1003, 0.0521, 0.7224], ["O", "4e", 0.2247, 0.6409, 0.6577], ["O", "4e", 0.2718, 0.0646, 0.5335], ["O", "4e", 0.3948, 0.5089, 0.3361]], "relaxed_in": "r²SCAN", "starting_structure": "a measured one from the Crystallography Open Database"}, "values": {"filled_shells": {"S 3p": {"electrons_per_atom": 1.2, "centre_eV": -5.89, "lower_mark_eV": -6.2, "upper_mark_eV": -4.2}, "O 2p": {"electrons_per_atom": 5.0, "centre_eV": -2.54, "lower_mark_eV": -6.3, "upper_mark_eV": -0.2}}, "shares_within_0.3_eV_of_the_valence_band_top_percent": {"O 2p": 99, "the rest": 1}, "shares_within_0.3_eV_of_the_conduction_band_bottom_percent": {"O 2p": 3, "the rest": 97}, "shares_of_the_highest_filled_state_percent": {"O 2p": 99, "the rest": 1}, "shares_of_the_lowest_empty_state_percent": {"O 2p": 2, "the rest": 98}}, "ground_state": {"method": "r²SCAN", "program": "our DFT code", "energy_above_hull_meV_per_atom": 0, "magnetic_order": "none"}, "notes_on_the_results": {"notes": ["The rest of the states lies in shells that aren't named, such as most elements' outer s, or in no orbital, as between the atoms. At the conduction-band bottom it is so large that the named shells are a poor description. Most metals' empty p shells aren't projected on, so their neighbours' counts and shares take in part of that weight.", "The remaining notes are on the crystal's structure and ground state.", "Only estimates put some other structures of this formula higher, so one may still be lower. They rest partly on a stored DFT result in our DFT code's r²SCAN+rVV10, shifted by a fit to the scale of our DFT code's r²SCAN, and partly on a structure that a learned potential relaxed, and DFT didn't."]}, "run_times": {"this_property": ["Our DFT code, r²SCAN single point with density of states (28 atoms, 60 k-points, 539-point k-mesh for the density of states): 26 s on 16 vCPUs (AMD EPYC)."]}}